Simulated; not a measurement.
{"formula": "Pr(HCO2)3", "space_group": "R3m", "property": "lattice thermal conductivity", "of": {"temperature_K": 300}, "method": {"name": "the phonons' Boltzmann equation with three-phonon, four-phonon and isotope scattering, and wave-like tunnelling between branches, on forces from r²SCAN", "program": "Our DFT code, phono3py 4.13 and FourPhonon 1.3, with our own scripts for the force constants", "known_error": "In our tests near 300 K, some in PBEsol, crystals that were too anharmonic for this method or had imaginary modes came out at 0.3 to 4 times the measured value."}, "notes": ["An element's sites are numbered in the order in which the structure lists them.", "Wavevectors q are in the reciprocal axes of the conventional cell. After ≡ comes the shortest equivalent one.", "Our tests of these vibrations against measurement had no crystal with a partly filled 4f shell in the core.", "The remaining notes are on the crystal's structure and ground state.", "Pr is calculated as trivalent, with its 4f electrons held in the core, so their moment and levels are left out. Its PAW file is pslibrary's, regenerated with an added f projector that was set by agreement with VASP.", "Pr's filled 4f level can really lie above the anions' bands, and narrow the gap greatly.", "The gap in r²SCAN is usually too narrow, unless a real 4f level lies inside it."], "caution": "Some of these results are doubtful; see the notes after them.", "structure": {"cell": {"a": 10.645, "c": 4.115}, "sites": [["Pr", "3a", 0, 0, 0], ["H", "9b", 0.1613, 0.8387, 0.4599], ["C", "9b", 0.1803, 0.8197, 0.207], ["O", "9b", 0.1345, 0.8655, 0.9827], ["O", "9b", 0.2483, 0.7517, 0.1633]], "relaxed_in": "r²SCAN", "starting_structure": "a measured one from the Crystallography Open Database"}, "values": {"conductivity_W_per_m_K": null}, "ground_state": {"method": "r²SCAN", "program": "our DFT code", "energy_above_hull_meV_per_atom": 120, "magnetic_order_without_4f_moments": "none"}, "notes_on_the_results": {"notes": ["The conductivity isn't settled, since the calculation gives its phonons a mean width of 47.8% of their frequencies, counting none as over 100%, which is too wide for the method, whose limit is 8%. That width may be the method's error, since the crystal has stiff bonds, with phonons up to 3033 cm⁻¹, and where such bonds swing, as in a molecular ion, this method can overstate four-phonon scattering. Without four-phonon scattering, whose calculated rates are unsure once they are so high, the mean width would be 1.9%. The fitted force constants give no imaginary phonon.", "The solution itself came to 1.45 W/(m K), as a mean over directions. That and the figures below may be far off, and count as no values. In our tests, crystals that were too anharmonic mostly came out at 0.4 to 0.9 times their measured conductivities, but CuI at 4 times. The force constants were fitted to the forces in 108 randomly displaced supercells, with Born charges found by perturbation theory in our DFT code with r²SCAN.", "By direction, the solution came to 1.18 W/(m K) in the plane of a and b, and 2.00 along c.", "The heat capacity is 2.18 MJ/(m³ K). In displacements as large as classical thermal motion's, the cubic forces are 14% of the harmonic ones. The strongest bonds set that figure, which says little of a loosely held atom. Over all the modes, most of which carry little heat, the phonons' widths are on average 47.8% of their frequencies, and would be 1.9% without four-phonon scattering. Four-phonon collisions make 54% of the scattering of those that carry the heat.", "Half of the heat is carried by phonons below 44 cm⁻¹, and nine tenths below 101, in a spectrum that reaches 3033 and whose widest gap runs from 1691 to 3031. Half is carried by free paths of over 11 nm, in modes that hold 0.39% of the heat capacity. Half is carried by phonons that are faster than 3.1 km/s, and half by those that live longer than 3.2 ps. These medians follow whichever modes still carry the heat, so more scattering can raise them.", "By frequency, 33% of the heat is carried below 40 cm⁻¹, and from there, in steps of 20 cm⁻¹, the shares are 33, 17, 7, 3 and 3%, with 5% above 140. By branch, counted from the lowest at each wavevector, the first 6 carry 27, 39, 25, 4, 0 and 0%, and the other 33 together 4%.", "These are the 8 modes with the largest shares of the heat on this mesh of 825 wavevectors, each with its number of equivalent wavevectors, its frequency, speed and lifetime, and their joint share: branch 2 at q = (1/5, 0, 0), ×6, 22 cm⁻¹, 3.1 km/s, 20 ps, 9.7%; branch 3 at q = (1/5, 0, 0), ×6, 44 cm⁻¹, 5.7 km/s, 5.0 ps, 7.9%; branch 1 at q = (1/5, 0, 0), ×6, 21 cm⁻¹, 3.2 km/s, 12 ps, 6.0%; branch 2 at q = (0, 1/5, 1/11), ×6, 34 cm⁻¹, 3.3 km/s, 8.4 ps, 4.0%; branch 3 at q = (1/5, 0, 1/11), ×6, 58 cm⁻¹, 5.1 km/s, 3.1 ps, 3.6%; branch 3 at q = (0, 0, 1/11), ×2, 44 cm⁻¹, 5.9 km/s, 5.5 ps, 3.6%; branch 2 at q = (1/5, 0, 1/11), ×6, 36 cm⁻¹, 3.4 km/s, 6.8 ps, 3.4%; branch 3 at q = (0, 1/5, 1/11), ×6, 62 cm⁻¹, 5.5 km/s, 1.9 ps, 2.5%. The modes nearest Γ also stand for the longer waves that the mesh misses, so their shares, and those of the lowest frequencies, depend on the mesh. The four-phonon rates are sampled at random, so the lifetime and share of a mode that is scattered mostly that way can be far off.", "It would be 126% higher without four-phonon scattering, the same with one isotope of each element, and 1% higher by relaxation times. The rise without four-phonon scattering is more than those collisions' share suggests, partly since it rests on modes with little other scattering, which are sampled coarsely. Tunnelling between modes gives 47% of it, or 0.69 W/(m K), which is left out of the shares of the heat above. Our own correction for the longest sound waves, which phono3py's mesh samples poorly, gives 11% of the conductivity. In grains of 100 nm, whose walls scatter every phonon, it is 1.32 W/(m K), or 91% as much. That includes 0.69 W/(m K) of tunnelling, which was calculated again with the walls' scattering added to the modes' widths. Of the heat in those grains, tunnelling aside, half is carried below 51 cm⁻¹ and nine tenths below 110, and the lowest three branches carry 89%. With tunnelling, the conductivity within such a grain is 1.05 W/(m K) along a, 1.05 along b and 1.88 along c. Tunnelling isn't calculated again for the mean values without four-phonon scattering and with one isotope of each element, but is held at 0.69 W/(m K).", "By the fitted force constants, the lowest optical mode at Γ is 125 cm⁻¹, moving the atoms mostly perpendicular to c, with 88% of its kinetic energy on O (73% on O1 and 15% on O2); and the lowest mode of the waves that double the cell, at q = (0, 1/2, 1) ≡ (1/2, 1/2, 0), is 61 cm⁻¹, with 68% of its kinetic energy on Pr and 25% on O (14% on O2 and 11% on O1). A mode can be low because its atoms are heavy, so these shares needn't show which atom is held most loosely.", "At 300 K its phonons are strongly damped. Heat then also shifts their frequencies, which is left out, and can change the value by a third or more. The widths and the four-phonon share may be too high, and the conductivity too low, since the crystal has stiff bonds, with phonons up to 3033 cm⁻¹, and where such bonds swing, as in a molecular ion, this method can overstate four-phonon scattering. The 4f levels of Pr, which scatter phonons and hold heat in a real crystal, are left out. Hydrogen's zero-point motion is large, and its effect on the force constants is left out. In our test, r²SCAN gave LiH 1.5 times its measured conductivity, and NaH 3 times a pressed pellet's.", "A separate calculation of its harmonic spectrum, by frozen waves, found no imaginary mode at its own wavevectors."]}, "run_times": {"this_property": ["Drawing of randomly displaced supercells: 2 s on 4 vCPUs (AMD EPYC).", "Our DFT code, r²SCAN single point, 78 runs: from 9 s (39 atoms, 2×2×2 k-mesh) to 23 s (65 atoms, 6 k-points) on 4 vCPUs (AMD EPYC), summing to 19 min.", "Our DFT code, r²SCAN single point, 34 runs (65 atoms): from 7 s to 11 s (both of those: 2×2×2 k-mesh) on 16 vCPUs (AMD EPYC), summing to 5.0 min.", "Our DFT code, r²SCAN DFPT permittivity and Born charges with their ground state (13 atoms, 112 k-points): 27 s on 16 vCPUs (AMD EPYC).", "phono3py and FourPhonon, phonon Boltzmann transport with three-phonon scattering and randomly sampled four-phonon processes, after a fit of force constants to given forces (13 atoms, 825 three-phonon q-points): 3.5 min on 16 vCPUs (AMD EPYC).", "Together these used 3.7 vCPU-hours."]}}